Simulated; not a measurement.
{"formula": "KCdPdCl6", "space_group": "C2", "property": "orbital make-up of the electronic states", "method": {"name": "r²SCAN+rVV10, with Löwdin's projections of the states", "program": "our DFT code", "known_error": "In our tests on 61 crystals, our DFT code and VASP agreed within 0.05 eV on a centre and 1 point on a share nine times in ten, but another choice of orbitals often changes a share by 10 to 60% of itself, and typically moves a centre by 0.1 eV, or by 0.3 for an early metal's d and 0.7 for a metal's p."}, "notes": ["Our DFT code projects the states on free atoms' orbitals, made orthogonal by Löwdin's method, and our own script averages over energy, so counts and shares are approximate.", "A shell's centre is the mean energy of the middle 80% of its filled states, over all its element's atoms, and its marks are the means around their 10% and 90% points. Its count includes its share of the bonds, so a formally empty shell has one too.", "In our tests against measurement (in arXiv:1505.05245 and arXiv:2007.11150), r²SCAN put the d states of Zn and Cd 1.6 to 3.2 eV too high.", "Energies are from the valence-band top, and states are counted down to −12 eV, or −17 for K 3p, Cd 4d and Cl 3p. A shell may have gaps between its marks, so its centre is a mean and needn't be a level. Weight in a distant band can pull a mark far out, and the centre too.", "The shares of the highest filled and the lowest empty state are means over any states that are degenerate with them. Those within 0.3 eV can differ, since a flatter band nearby can outweigh that state.", "The rest of the states lies in shells that aren't named, such as most elements' outer s, or in no orbital, as between the atoms. Most metals' empty p shells aren't projected on, so their neighbours' counts and shares take in part of that weight.", "The remaining notes are on the crystal's structure and ground state.", "Without a U, the gap in r²SCAN+rVV10 of a compound with moments on an open d shell can be several times too narrow.", "r²SCAN+rVV10 can choose the wrong magnetic order, or give one to a crystal that really has none."], "caution": "The crystal's structure or ground state is in some doubt; see the notes after the results.", "values": {"filled_shells": {"K 3p": {"electrons_per_atom": 6.0, "centre_eV": -12.18, "lower_mark_eV": -12.2, "upper_mark_eV": -12.1}, "Cd 4d": {"electrons_per_atom": 10.0, "centre_eV": -7.31, "lower_mark_eV": -7.4, "upper_mark_eV": -6.7}, "Pd 4d": {"electrons_per_atom": 8.4, "centre_eV": -3.25, "lower_mark_eV": -5.1, "upper_mark_eV": -1.0}, "Cl 3p": {"electrons_per_atom": 5.5, "centre_eV": -2.41, "lower_mark_eV": -4.6, "upper_mark_eV": -1.1}}, "shares_within_0.3_eV_of_the_valence_band_top_percent": {"Cl 3p": 63, "Pd 4d": 34, "the rest": 3}, "shares_within_0.3_eV_of_the_conduction_band_bottom_percent": {"Cl 3p": 53, "Pd 4d": 43, "the rest": 5}, "shares_of_the_highest_filled_state_percent": {"Cl 3p": 64, "Pd 4d": 33, "the rest": 3}, "shares_of_the_lowest_empty_state_percent": {"Cl 3p": 56, "Pd 4d": 39, "the rest": 5}}, "structure": {"cell": {"a": 6.729, "b": 10.952, "c": 6.718, "beta": 92.68}, "sites": [["K", "2a", 0, 0, 0], ["Cd", "2b", 0, 0.676, 0.5], ["Pd", "2b", 0, 0.3294, 0.5], ["Cl", "4c", 0.1384, 0.483, 0.7032], ["Cl", "4c", 0.1666, 0.1826, 0.6999], ["Cl", "4c", 0.2041, 0.8161, 0.7323]], "relaxed_in": "r²SCAN+rVV10", "starting_structure": "a calculated one from the Alexandria database"}, "ground_state": {"method": "r²SCAN+rVV10", "program": "our DFT code", "energy_above_hull_meV_per_atom": 64, "magnetic_order": "antiferromagnetic", "kind_of_order_is_decided_in_this_method": false}, "notes_on_the_results": {"notes": ["The highest energy at which K 3p holds most of the states is −12.14 eV, and the next band begins 4.65 eV above that.", "The remaining notes are on the crystal's structure and ground state.", "The magnetic order is undecided, since the lowest states are too close to rank with confidence.", "The gap depends on the order: in r²SCAN+rVV10 and on the same k-points, another state, with a net moment of 1.0 μB per formula unit, has a gap that is 0.07 eV narrower."]}, "run_times": {"this_property": ["Our DFT code, r²SCAN+rVV10 single point with density of states (18 atoms, 75 k-points, 405-point k-mesh for the density of states, spin-polarised): 3.9 min on 16 vCPUs (Intel Xeon)."]}}